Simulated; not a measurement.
{"formula": "Bi10O12(SeO4)3", "space_group": "C2", "property": "Seebeck coefficient against doping and temperature", "of": {"carriers": "holes"}, "method": {"name": "Boltzmann equation at a constant relaxation time, on HSE06's bands with spin–orbit coupling, as our own script fitted them to its levels and r²SCAN's", "program": "The DFT code and BoltzTraP2 26.3.1", "known_error": "In our only tests with gaps over 1 eV in r²SCAN, on three oxides and TiCoSb, whose gaps reach 2.2 eV, it fell short of all 14 measured coefficients, typically by a third. Our checks add no k-points between the lines that a note describes, so a value can occasionally be off by several times what they show, above all where many bands cross near an edge, as in a supercell."}, "notes": ["Each mass is that of one parabolic band with as many holes and the same conductivity or Seebeck coefficient.", "The values without an axis are for grains of all orientations side by side. In so low a symmetry the axes are the conductivity's principal ones, which are found anew at each doping and temperature.", "While one sign of carrier conducts, the coefficient depends on how the relaxation time changes with energy, and not on its length. The second set of values has scattering in proportion to the density of states, which in doped crystals missed measurements by more, nearly always falling short, and sometimes had the wrong sign.", "Doping only moves the Fermi level in the static crystal's bands, which is crude at 10²¹ per cm³. Phonon drag and polarons are left out, and whether the crystal can be so doped or so heated isn't calculated.", "The remaining notes are on the crystal's structure and ground state.", "With spin–orbit coupling a gap in r²SCAN is usually too narrow, so it needn't be nearer the real one than the gap without."], "caution": "Some of these results are doubtful; see the notes after them.", "structure": {"cell": {"a": 23.791, "b": 5.706, "c": 8.502, "beta": 97}, "sites": [["Bi", "4c", 0.0347, 0, 0.3156], ["Bi", "4c", 0.077, 0.4985, 0.5877], ["Bi", "4c", 0.1463, 0.4959, 0.2398], ["Bi", "4c", 0.1933, 0.9236, 0.5443], ["Bi", "4c", 0.2412, 0.4961, 0.8152], ["Se", "2a", 0, 0.4875, 0], ["Se", "4c", 0.1304, 0.9728, 0.9177], ["O", "2b", 0, 0.2064, 0.5], ["O", "2b", 0, 0.7231, 0.5], ["O", "4c", 0.0201, 0.3278, 0.8553], ["O", "4c", 0.0526, 0.6543, 0.079], ["O", "4c", 0.0798, 0.9031, 0.7759], ["O", "4c", 0.1007, 0.274, 0.3942], ["O", "4c", 0.1077, 0.7578, 0.4154], ["O", "4c", 0.1127, 0.0972, 0.0794], ["O", "4c", 0.1686, 0.7366, 0.9735], ["O", "4c", 0.1739, 0.1518, 0.8371], ["O", "4c", 0.1771, 0.5726, 0.6336], ["O", "4c", 0.2207, 0.7593, 0.3395], ["O", "4c", 0.2235, 0.2758, 0.3129]], "relaxed_in": "r²SCAN", "starting_structure": "a guess, made by putting other elements into another crystal's structure, and relaxing or resizing it with learned potentials"}, "values": {"net_doping_per_cm3": [1e+18, 1e+19, 1e+20, 1e+21], "seebeck_coefficient_microvolt_per_K": {"300 K": [720, 522, 323, 118], "600 K": [770, 572, 373, 176], "900 K": [800, 601, 403, 204]}, "seebeck_coefficient_with_scattering_by_density_of_states_microvolt_per_K": {"300 K": [698, 500, 306, 133], "600 K": [778, 579, 382, 188], "900 K": [808, 609, 411, 212]}, "seebeck_coefficient_by_axis_microvolt_per_K": {"best conducting": {"300 K": [725, 527, 328, 121], "600 K": [768, 570, 371, 172], "900 K": [792, 594, 396, 195]}, "second": {"300 K": [705, 506, 308, 103], "600 K": [763, 565, 366, 170], "900 K": [804, 606, 407, 212]}, "third": {"300 K": [713, 515, 317, 119], "600 K": [790, 592, 394, 202], "900 K": [828, 629, 431, 234]}}, "conductivity_over_relaxation_time_1e18_per_ohm_m_s": {"300 K": [0.0048, 0.048, 0.47, 3.8], "600 K": [0.0033, 0.033, 0.32, 2.9], "900 K": [0.0027, 0.027, 0.27, 2.5]}, "conductivity_over_relaxation_time_by_axis_1e18_per_ohm_m_s": {"best conducting": {"300 K": [0.0099, 0.099, 0.98, 8.2], "600 K": [0.0069, 0.069, 0.68, 6.1], "900 K": [0.0055, 0.055, 0.55, 5.1]}, "second": {"300 K": [0.0026, 0.026, 0.26, 1.9], "600 K": [0.0016, 0.016, 0.16, 1.4], "900 K": [0.0013, 0.013, 0.13, 1.2]}, "third": {"300 K": [0.0018, 0.018, 0.17, 1.3], "600 K": [0.0013, 0.013, 0.13, 1.2], "900 K": [0.0012, 0.012, 0.12, 1.1]}}, "fermi_level_below_the_valence_band_top_eV": {"300 K": [-0.17, -0.11, -0.05, 0.03], "600 K": [-0.38, -0.26, -0.14, -0.01], "900 K": [-0.6, -0.42, -0.24, -0.05]}, "conductivity_mass_in_electron_masses": {"300 K": [5.9, 5.9, 6.0, 7.3], "600 K": [8.6, 8.6, 8.7, 9.8], "900 K": [10, 11, 11, 11]}, "seebeck_mass_in_electron_masses": {"300 K": [5.8, 5.8, 5.7, 4.4], "600 K": [4.3, 4.3, 4.2, 3.9], "900 K": [3.6, 3.6, 3.5, 3.3]}, "highest_power_factor_over_relaxation_time_1e10_W_per_m_K2_s": {"300 K": 7.1, "600 K": 8.9, "900 K": 10}, "doping_at_that_power_factor_per_cm3": {"300 K": 4e+20, "600 K": 9e+20, "900 K": 1e+21}, "seebeck_coefficient_at_that_power_factor_microvolt_per_K": {"300 K": 198, "600 K": 189, "900 K": 204}, "gap_of_these_bands_eV": 3.59}, "ground_state": {"method": "r²SCAN", "program": "dft", "energy_above_hull_meV_per_atom": 0, "magnetic_order": "none"}, "notes_on_the_results": {"notes": ["The holes are so heavy that they may hop rather than move in bands, which the calculation assumes.", "The bands are r²SCAN's, corrected by a fit to HSE06's own levels at 34 k-points. Near the edges the fit misses a point that is left out of it by about 5 meV, on average.", "The bands have a gap of 3.59 eV, against a gap of 2.86 eV in r²SCAN with spin–orbit coupling.", "Within 0.3 eV of their top, the valence bands have maxima at a point near k = (0.29, 0.32, −0.35) (one valley, in one spin–orbit branch), at Γ (one valley, in one spin–orbit branch), at a point near k = (0.99, 0.26, −0.02) (2 valleys, in one spin–orbit branch, 0.02 eV lower), at the zone-boundary point k = (0.5, 0.5, −0.5) (one valley, in one spin–orbit branch, 0.17 eV lower) and further off at other points. Here k is in the reciprocal axes of the conventional cell. Valleys with a barrier of under 15 meV between them count as one. Where the coupling parts the spins, a valley that is named for a point may lie beside it. Where two bands cross, the interpolation can make the crossing look like a valley.", "The sums count the calculated bands' states within 1.2 eV of the band edges, with BoltzTraP2's limit on the Fermi function's argument (fd._FD_XMAX) set to 60. For the second set, our script finds the mean squared velocity at each energy in bins of 0.005 meV, on up to eight randomly shifted k-meshes.", "BoltzTraP2 interpolated the bands from 743 k-points that symmetry leaves distinct, and misses further points near the edges by about 1 meV. The crystal's lattice planes lie up to 11.8 Å apart, so each k-point near a band edge was put on a line of 16 across the zone, at right angles to those planes. As a check, the sums were repeated with lines of half as many, and with a Fourier series that is smoother from one line to the next, each time with other random shifts. That changes the given tables of Seebeck coefficients and conductivities by 4% or less, with a coefficient's size taken as at least 86 μV/K and at most 500.", "The highest power factor is sought among the dopings of 10¹⁷ to 10²¹ per cm³ that give the coefficient the carriers' own sign, and leave the Fermi level within 0.5 eV of the gap. At 900 K it is still rising at one of those limits.", "The remaining notes are on the crystal's structure and ground state.", "The ground state's band edges weren't searched for again with spin–orbit coupling, so its gap with that may be too wide.", "Without spin–orbit coupling, a wide gap in r²SCAN of an oxide of Bi is typically within about 10% of the measured edge of absorption."]}, "run_times": {"this_property": ["r²SCAN+SOC single point with band energies, 8 runs (37 atoms, 25 k-points): from 75 s (bands at 9 k-points) to 4.4 min (bands at 41 k-points) on 16 vCPUs (Intel Xeon), summing to 21 min.", "Gaussian-process model of a hybrid's correction to the bands, 3 runs: 1 to 2 s each on 4 vCPUs (Intel Xeon), summing to 4 s.", "HSE06+SOC single point with band energies, 5 runs (37 atoms, 6 k-points, bands at 6 k-points, light settings): 8.5 to 12 min each on 32 vCPUs (Intel Xeon), summing to 48 min.", "r²SCAN+SOC single point with band energies, 13 runs (37 atoms, 25 k-points): from 2.5 min to 10 min (both of those: bands at 46 k-points) on 16 vCPUs (Intel Xeon), summing to 82 min.", "BoltzTraP2, band interpolation and Boltzmann transport, 3 runs (37 atoms, 44 bands): from 35 s (377 irreducible k-points) to 42 s (743 irreducible k-points) on 4 vCPUs (AMD EPYC), summing to 1.9 min.", "BoltzTraP2, band interpolation and search for valleys (37 atoms, 44 bands, 148 irreducible k-points): 4 s on 4 vCPUs (AMD EPYC).", "Together these used 53 vCPU-hours."]}}